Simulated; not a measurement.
{"formula": "RbTcHCl6", "space_group": "P1", "property": "refractive index and optical absorption", "method": {"name": "r²SCAN+rVV10 by independent particles, moved to HSE06's gap, without excitons, local fields, phonons or spin–orbit coupling", "program": "dft", "known_error": "We have no test on magnets, and in our tests on 54 other crystals with direct gaps over 1.2 eV, it missed the refractive index measured below the gap by 3% on average."}, "notes": ["In a magnet one shift for all transitions is crude, and those within an ion's own shell, which colour many such crystals, are missing.", "The onsets share the error of HSE06's gap. In our one test on a magnet of a 4d or 5d metal HSE06's gap was about 2 eV wider than the measured one, and in 44 magnetic insulators of 3d metals it missed by 0.7 eV on average.", "The remaining notes are on the crystal's structure and ground state.", "Without a U, the gap in r²SCAN+rVV10 of a compound with moments on an open d shell can be several times too narrow.", "r²SCAN+rVV10 can choose the wrong magnetic order, or give one to a crystal that really has none."], "structure": {"cell": {"a": 6.049, "b": 5.974, "c": 6.274, "alpha": 77.72, "beta": 77.02, "gamma": 93.93}, "sites": [["Rb", "1a", 0, 0, 0], ["Tc", "1a", 0.4894, 0.4922, 0.4995], ["H", "1a", 0.9818, 0.5163, 0.5091], ["Cl", "1a", 0.1544, 0.308, 0.4462], ["Cl", "1a", 0.2772, 0.5628, 0.8337], ["Cl", "1a", 0.4267, 0.8457, 0.2938], ["Cl", "1a", 0.5669, 0.146, 0.7077], ["Cl", "1a", 0.7157, 0.4301, 0.1684], ["Cl", "1a", 0.8368, 0.6878, 0.5585]], "relaxed_in": "r²SCAN+rVV10", "starting_structure": "a calculated one from the Alexandria database"}, "values": {"refractive_index_at_long_wavelengths": 1.95, "electronic_permittivity": 3.81, "refractive_index_at_589_nm": 2.04, "refractive_index_at_589_nm_by_polarisation": {"at 41° from a": 1.91, "at 34° from c": 2.06, "at 40° from b": 2.14}, "birefringence_at_long_wavelengths": 0.187, "birefringence_at_589_nm": 0.223, "abbe_number": 13, "onset_of_direct_absorption_at_1_per_μm_eV": 2.95, "onset_above_band_gap_eV": 0.08, "onset_of_direct_absorption_at_10_per_μm_eV": 3.85, "direct_absorption_at_589_nm_per_μm": 0, "efficiency_of_an_ideal_solar_cell_0.5_μm_thick_by_direct_absorption_percent": 5.0}, "ground_state": {"method": "r²SCAN+rVV10", "program": "dft", "energy_above_hull_meV_per_atom": 40, "magnetic_order": "antiferromagnetic"}, "notes_on_the_results": {"notes": ["Every transition is moved up by 1.16 eV, which makes the least direct gap 2.93 eV, as in HSE06. The band gap in HSE06 is 2.87 eV, and without phonons nothing is absorbed between the two.", "The transition across r²SCAN+rVV10's least direct gap is weak: its Kane energy 2|p|²/m is 0.05 eV, as a mean over polarisations. The first transition at that point whose mean Kane energy is 1 eV or more lies 2.80 eV higher.", "Some polarisation reaches 1 per μm at 2.93 eV, and at 3.15 eV all of them do, a spread of 0.22 eV. The first polarisation lies at 33° from b and the last nearly perpendicular to the bc plane, 84° apart.", "Up to 10 eV, the mean ε₂, smoothed by 0.1 eV, has 5 peaks, of which the lowest in energy and the most prominent are 0.71 at 3.3 eV, 4.1 at 4.3 eV, 3.3 at 7.7 eV and 1.7 at 9.0 eV.", "Sunlight (AM1.5G) offers 2.6 mA/cm² above the band gap of 2.87 eV, of which a film 500 nm thick on a mirror, with no reflection at its front, absorbs 2.1 by direct transitions. With only the radiative loss of a perfect absorber with that gap, a film's efficiency would be 5.0%."]}, "run_times": {"this_property": ["HSE06 single point with band energies (18 atoms, 3×3×3 k-mesh, bands at 7 k-points, spin-polarised): 33 s on 32 vCPUs (Intel Xeon).", "r²SCAN+rVV10 single point with independent-particle optics (18 atoms, 105 k-points, 156 bands, k·p interpolation between the k-points, spin-polarised): 4.2 min on 16 vCPUs (Intel Xeon).", "r²SCAN+rVV10 single point with independent-particle optics (18 atoms, 105 k-points, 1 k-point for the optics, 41 empty bands, spin-polarised): 59 s on 16 vCPUs (Intel Xeon).", "Together these used 1.7 vCPU-hours."]}}